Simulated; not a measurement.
{"formula": "BaZnO2", "space_group": "P3_121", "property": "surface energy and band edges", "of": {"face": "(0 0 0 1)", "terminations": ["half a plane of Ba, with O at 0.27 Å beneath it as cut", "half a plane of Ba, with O at 0.27 Å beneath it as cut"]}, "method": {"name": "r²SCAN on a slab, with HSE06 for the band edges that are marked so", "program": "dft", "known_error": "In our tests on ten faces, ionisation energies were on average 0.4 eV off in HSE06 and 0.8 in r²SCAN, and up to 1.1 and 1.7 too low (MgO), and seven faces' affinities 0.3 and 0.4 eV off on average, and up to 0.9 and 1.2; the surface energy is untested."}, "notes": ["The band edges are the crystal's own, and leave out the face's states in the gap, which either side may hold.", "The cut leaves half of one plane on each side, and a face that ends in a whole plane can have very different values.", "The cut breaks 20.0 Ba–O (2.66 to 3.27 Å) and 6.7 Zn–O (2.02 Å) bonds per nm², for the two new faces together.", "The slab's two sides end in the same planes, but their atoms may lie differently, so its energy and stress are their means, and any pair of numbers has one for each.", "The slab is bare and stoichiometric. A learned potential (PET-OMat) chose its cut and starting positions, from which r²SCAN relaxed it, with its middle held. A reconstruction may have been missed.", "The remaining notes are on the crystal's structure and ground state.", "The gap in r²SCAN is typically 20 to 30% too narrow, by our tests."], "values": {"mean_surface_energy_J_per_m2": 1.03, "ionisation_energy_eV": [4.28, 4.47], "electron_affinity_eV": [1.42, 1.61], "ionisation_energy_hse06_eV": [5.02, 5.22], "electron_affinity_hse06_eV": [1.08, 1.28], "filled_surface_states_above_valence_top_eV": 0.78, "mean_tensile_surface_stress_averaged_over_directions_N_per_m": 0.4, "outer_atoms_move_out_from_slab_middle_A": [{"Ba": 0.03}, {"Ba": -0.04}]}, "structure": {"cell": {"a": 5.881, "c": 6.729}, "sites": [["Ba", "3a", 0.346, 0, "1/3"], ["Zn", "3b", 0.4162, 0, "5/6"], ["O", "6c", 0.1272, 0.7036, 0.9593]], "relaxed_in": "r²SCAN", "starting_structure": "a measured one from the Crystallography Open Database", "slab": {"atoms": 72, "thickness_A": 20.2, "surface_cell": {"a": 5.88, "b": 10.19, "gamma": 90.0}}}, "ground_state": {"method": "r²SCAN", "program": "dft", "energy_above_hull_meV_per_atom": 0, "magnetic_order": "none"}, "run_times": {"this_property": ["The learned potential PET-OMat, screening and relaxations of candidate slabs, 3 runs (at most 128 atoms): from 47 s (1 face) to 6.4 min (12 faces) on 16 vCPUs, summing to 8.6 min.", "r²SCAN relaxation in a fixed cell, 8 runs (cell with vacuum): from 68 s (36 atoms, 9 k-points, 7 steps) to 9.6 min (72 atoms, 6 k-points, 6 steps) on 16 vCPUs, summing to 31 min.", "r²SCAN single point, 12 runs (cell with vacuum): from 18 s (36 atoms, 12 k-points) to 2.4 min (72 atoms, 8 k-points) on 16 vCPUs (AMD EPYC), summing to 8.1 min.", "r²SCAN single point, 6 runs: from 8 s (12 atoms, 60 k-points) to 43 s (48 atoms, 3 k-points, cell with vacuum) on 4 vCPUs, summing to 2.6 min.", "r²SCAN single point with band energies, 4 runs (cell with vacuum): from 1.7 min (48 atoms, 12 k-points, bands at 29 k-points) to 4.1 min (72 atoms, 8 k-points, bands at 22 k-points) on 16 vCPUs, summing to 13 min.", "r²SCAN single point with band energies, 2 runs (12 atoms, bands at 1 k-point): 4 s (4×4×4 k-mesh) and 7 s (36 k-points) on 4 vCPUs.", "HSE06 single point with band energies (12 atoms, 4×4×4 k-mesh, bands at 1 k-point): 1.7 min on 16 vCPUs (Intel Xeon).", "HSE06 single point, 4 runs (cell with vacuum): from 4.5 min (36 atoms, 6 k-points) to 12 min (48 atoms, 6 k-points) on 16 vCPUs, summing to 32 min.", "Together these used 25 vCPU-hours.", "These runs were for 4 cuts of its faces together."]}}